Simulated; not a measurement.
{"formula": "MnRuIr2", "space_group": "P4/mmm", "property": "orbital make-up of the electronic states", "method": {"name": "r²SCAN, with Löwdin's projections of the states", "program": "our DFT code", "known_error": "In our tests on 61 crystals, our DFT code and VASP agreed within 0.05 eV on a centre and 1 point on a share nine times in ten, but another choice of orbitals often changes a share by 10 to 60% of itself, and typically moves a centre by 0.1 eV, or by 0.3 for an early metal's d and 0.7 for a metal's p."}, "notes": ["Our DFT code projects the states on free atoms' orbitals, made orthogonal by Löwdin's method, and our own script averages over energy, so counts and shares are approximate.", "A shell's centre is the mean energy of the middle 80% of its filled states, over all its element's atoms, and its marks are the means around their 10% and 90% points. Its count includes its share of the bonds, so a formally empty shell has one too.", "Energies are from the Fermi level, and states are counted down to −12 eV. A shell may have gaps between its marks, so its centre is a mean and needn't be a level. Weight in a distant band can pull a mark far out, and the centre too.", "Densities of states are of both spins, and are converged to about 5%, except beside narrow peaks and in dips. Those at the Fermi level are averaged over about 0.1 eV, so beside a steep edge they take in its tail.", "The rest of the states lies in shells that aren't named, such as most elements' outer s, or in no orbital, as between the atoms. Most metals' empty p shells aren't projected on, so their neighbours' counts and shares take in part of that weight.", "These states are calculated without spin–orbit coupling, which would split Ir 5d.", "The remaining notes are on the crystal's structure and ground state.", "r²SCAN can give a metal moments that are too large, or that the real one lacks, and can choose the wrong order."], "caution": "The crystal's structure or ground state is in some doubt; see the notes after the results.", "structure": {"cell": {"a": 3.822, "c": 3.766}, "sites": [["Mn", "1a", 0, 0, 0], ["Ru", "1c", 0.5, 0.5, 0], ["Ir", "2e", 0, 0.5, 0.5]], "relaxed_in": "r²SCAN", "starting_structure": "a calculated one from the Alexandria database"}, "values": {"filled_shells": {"Mn 3d": {"electrons_per_atom": 5.6, "centre_eV": -2.98, "lower_mark_eV": -5.4, "upper_mark_eV": -1.0}, "Ru 4d": {"electrons_per_atom": 7.2, "centre_eV": -3.17, "lower_mark_eV": -6.0, "upper_mark_eV": -0.7}, "Ir 5d": {"electrons_per_atom": 7.9, "centre_eV": -3.61, "lower_mark_eV": -6.1, "upper_mark_eV": -0.9}}, "states_at_the_fermi_level_per_eV_per_atom": 0.81, "mean_states_per_eV_per_atom_in_ranges_from_the_fermi_level": {"−1.5 to 0 eV": 1.01, "−0.3 to 0 eV": 0.71, "0 to 0.3 eV": 0.86, "0 to 1.5 eV": 0.83}, "shares_at_the_fermi_level_percent": {"Ir 5d": 48, "Ru 4d": 28, "Mn 3d": 17, "the rest": 7}, "states_at_the_fermi_level_per_eV_per_atom_of_its_element": {"Mn 3d": 0.54, "Ru 4d": 0.89, "Ir 5d": 0.78}}, "ground_state": {"method": "r²SCAN", "program": "our DFT code", "energy_above_hull_meV_per_atom": 93, "magnetic_order": "antiferromagnetic", "kind_of_order_is_decided_in_this_method": false}, "notes_on_the_results": {"notes": ["Within 1.5 eV of the Fermi level the density of states, per eV and atom and averaged over about 0.1 eV, is highest (1.13) at −1.25 eV. Within 1.5 eV of the Fermi level it is lowest (0.65) at +0.85 eV.", "The remaining notes are on the crystal's structure and ground state.", "The magnetic order is undecided, since the lowest states are too close to rank with confidence.", "In its magnetic order, a distortion shifts atoms by up to 0.01 Å, which is averaged out in the structure that is given."]}, "run_times": {"this_property": ["Our DFT code, r²SCAN single point with density of states (16 atoms, 243 k-points, 1,445-point k-mesh for the density of states, spin-polarised): 72 s on 16 vCPUs (Intel Xeon)."]}}